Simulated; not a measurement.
{"formula": "C22H32S4", "space_group": "P-1", "property": "spin–orbit splittings at the band edges", "method": {"name": "r²SCAN with spin–orbit coupling", "program": "dft", "known_error": "In our tests on 11 semiconductors with no atom heavier than tellurium, r²SCAN's split-off energies were typically 5% under the measured ones (in Carrier and Wei, arXiv:cond-mat/0403409), while its gaps are usually too narrow, and its spin splittings have had only one test against measurement (Sakano et al., arXiv:1205.3005)."}, "notes": ["The bands, and so the gap, were made self-consistent with spin–orbit coupling, with no atom moved.", "The crystal has an inversion, which with time reversal keeps every level twofold, so no band's spins are split.", "Coordinates of k are in the reciprocal axes of the conventional cell."], "caution": "The crystal's structure or ground state is in some doubt; see the notes after the results.", "values": {"r²SCAN_gap_without_the_coupling_eV": 1.78, "r²SCAN_gap_with_the_coupling_eV": 1.78, "valence_top_at": "near k = (0, 0, 0.17)", "conduction_bottom_at": "zone-boundary point k = (0.5, 0, −0.5)", "valence_spin_splitting_meV": 0, "valence_spin_splitting_coefficient_α_eV_Å": 0, "conduction_spin_splitting_meV": 0, "conduction_spin_splitting_coefficient_α_eV_Å": 0}, "structure": {"cell": {"a": 5.965, "b": 6.225, "c": 14.452, "alpha": 93.24, "beta": 91.42, "gamma": 108.83}, "sites": [["C", "2i", 0.0223, 0.3506, 0.3697], ["C", "2i", 0.0602, 0.3418, 0.6951], ["C", "2i", 0.0938, 0.5775, 0.3677], ["C", "2i", 0.1926, 0.7655, 0.6915], ["C", "2i", 0.1994, 0.6129, 0.8925], ["C", "2i", 0.2719, 0.5634, 0.7211], ["C", "2i", 0.2734, 0.1297, 0.0764], ["C", "2i", 0.3771, 0.5891, 0.8213], ["C", "2i", 0.4039, 0.4925, 0.4726], ["C", "2i", 0.3995, 0.1974, 0.1717], ["C", "2i", 0.4472, 0.3779, 0.838], ["H", "2i", 0.0362, 0.7332, 0.2445], ["H", "2i", 0.0297, 0.4756, 0.8818], ["H", "2i", 0.1215, 0.2109, 0.6609], ["H", "2i", 0.1484, 0.8603, 0.7507], ["H", "2i", 0.1144, 0.9813, 0.0797], ["H", "2i", 0.1647, 0.7743, 0.8893], ["H", "2i", 0.2168, 0.265, 0.0492], ["H", "2i", 0.3314, 0.8883, 0.6556], ["H", "2i", 0.2661, 0.6068, 0.963], ["H", "2i", 0.2912, 0.2251, 0.8367], ["H", "2i", 0.2758, 0.2262, 0.2221], ["H", "2i", 0.3854, 0.084, 0.0255], ["H", "2i", 0.4141, 0.5567, 0.676], ["H", "2i", 0.4363, 0.6489, 0.2157], ["H", "2i", 0.4489, 0.0535, 0.1948], ["H", "2i", 0.4609, 0.6061, 0.0944], ["S", "2i", 0.1901, 0.2295, 0.4363], ["S", "2i", 0.3502, 0.7343, 0.4323]], "relaxed_in": "r²SCAN+rVV10", "starting_structure": "a measured one from the Crystallography Open Database"}, "ground_state": {"method": "r²SCAN+rVV10", "program": "dft", "energy_above_hull_meV_per_atom": 104, "magnetic_order": "none"}, "notes_on_the_results": {"notes": ["Without the coupling, neither edge is a threefold level that lies clear of the other bands, so no split-off energy is given.", "The remaining notes are on the crystal's structure and ground state.", "Its volume ends 7% smaller than in the measured structure from which it began. The calculation leaves out thermal and zero-point expansion.", "In our tests on crystals of molecules, so narrow a gap in r²SCAN+rVV10 was typically 25 to 40% narrower than HSE06's, which may itself be too narrow."]}, "run_times": {"this_property": ["r²SCAN single point, 2 runs (58 atoms): 8 s (24 k-points) and 29 s (96 k-points) on 16 vCPUs (Intel Xeon).", "r²SCAN single point with band energies, 3 runs (58 atoms, 24 k-points): from 16 s (bands at 30 k-points) to 29 s (bands at 82 k-points) on 16 vCPUs (Intel Xeon), summing to 63 s.", "r²SCAN+SOC single point with band energies (58 atoms, 24 k-points, with a search for the band edges over many further k-points): 46 s on 16 vCPUs (Intel Xeon).", "Together these used 39 vCPU-minutes."]}}